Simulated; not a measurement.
{"formula": "Ta2NbTe6", "space_group": "C2/m", "property": "one free layer's structure and bands, and the energy to peel it off the crystal", "method": {"name": "r²SCAN+rVV10", "program": "dft", "known_error": "In our tests its exfoliation energies lay within the wide scatter of measurements for three crystals and 35% under the one measurement for a fourth, and of gapless layers only graphene has been compared, whose work function it put 0.3 eV too low."}, "notes": ["The layer's values leave out spin–orbit coupling.", "The shortest contact between the crystal's layers is Te–Te.", "The layer was relaxed with about 14 Å of vacuum between its images, keeping its symmetry, and wasn't tested for distortions or unstable vibrations. Its cell is converged to about 0.3% by its stress, with any steps made between relaxations in fixed cells.", "The space group and the ground state are the bulk crystal's, as are the sizes of the errors in the later notes, though their warnings about the method hold for the layer too."], "caution": "Some of these results are doubtful; see the notes after them.", "values": {"exfoliation_energy_meV_per_Å2": 24.4, "exfoliation_energy_meV_per_atom": 96, "exfoliation_energy_from_a_better_stacking_meV_per_Å2": 26.0, "layer_band_gap_eV": 0.0, "layer_states_at_fermi_level_per_eV_per_atom": 0.52, "layer_work_function_eV": 4.98, "layer_magnetic_order": "none", "layer_thickness_between_outermost_nuclei_Å": 3.96, "layer_strain_when_freed_percent": {"least": -0.9, "greatest": -0.5}, "layer_spacing_in_the_crystal_Å": 6.99, "shortest_contact_between_layers_Å": 3.79}, "structure": {"free_layer": {"layer_group_in_its_standard_setting": "c2/m11", "cell": {"a": 3.627, "b": 9.766, "gamma": 100.7}, "columns": ["element", "x", "y", "height_Å"], "atoms": [["Ta", 0.3558, 0.7116, -0.033], ["Ta", 0.6442, 0.2884, 0.033], ["Nb", 0.0, 0.0, 0.0], ["Te", 0.8913, 0.7826, -1.982], ["Te", 0.5516, 0.1033, -1.962], ["Te", 0.2233, 0.4466, -1.498], ["Te", 0.7767, 0.5534, 1.498], ["Te", 0.4484, 0.8967, 1.962], ["Te", 0.1087, 0.2174, 1.982]], "relaxed_in": "r²SCAN+rVV10"}, "bulk_crystal": {"cell": {"a": 17.715, "b": 3.645, "c": 8.175, "beta": 110.88}, "sites": [["Ta", "4i", 0.3555, 0, 0.7165], ["Nb", "2a", 0, 0, 0], ["Te", "4i", 0.1689, 0, 0.0569], ["Te", "4i", 0.1785, 0, 0.5649], ["Te", "4i", 0.4903, 0, 0.2594]], "relaxed_in": "r²SCAN+rVV10", "starting_structure": "a calculated one from the Alexandria database"}}, "ground_state": {"method": "r²SCAN+rVV10", "program": "dft", "energy_above_hull_meV_per_atom": 7, "magnetic_order": "none"}, "notes_on_the_results": {"notes": ["By an estimate from runs of rigid layers, the crystal would gain 1.5 meV/Å² by sliding its layers to another stacking."]}, "run_times": {"this_property": ["r²SCAN+rVV10 single point, 13 runs (9 atoms): from 8 s (90 k-points, cell with vacuum) to 37 s (90 k-points, spin-polarised, cell with vacuum) on 16 vCPUs, summing to 5.4 min.", "r²SCAN+rVV10 relaxation in a fixed cell, 5 runs (9 atoms, 90 k-points, cell with vacuum): from 12 s to 19 s (both of those: 5 steps) on 16 vCPUs (AMD EPYC), summing to 79 s.", "r²SCAN+rVV10 single point with band energies (9 atoms, 90 k-points, bands at 123 k-points, cell with vacuum): 17 s on 16 vCPUs (AMD EPYC).", "Together these used 1.9 vCPU-hours."]}}